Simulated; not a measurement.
{"material": "amorphous Ga₂O₃ on In₂AsP", "family": "amorphous insulators on silicon, germanium and other cubic channels", "design": {"channel": "In2AsP", "host": "Ga", "guest": null, "share": 0.3, "nitrogen": 0}, "what": "one periodic stack of amorphous Ga₂O₃ and In₂AsP(001), with two interfaces", "formula": "Ga70In48As20O117P20", "method": "A stack is periodic, with two abrupt interfaces on In₂AsP(001), and has no native oxide, interlayer, hydrogen or fixed charge. Both of the channel's faces end in In. The insulator has just enough extra anions to take the electrons of the faces' cut bonds. The channel is an unstrained, ordered cell of eight atoms, and not a random alloy. The insulator was melted and quenched between the faces by the learned potential PET-MAD, with every mass set to 25 u, under restraints that keep the channel whole, its back bonds free of anions, the anions apart and the film unpolarised. Then r²SCAN relaxed it for up to about eight steps at one k-point, with the channel's inner planes held, and lined up the two sides by the potentials at their atoms. The insulator's edges are medians over 6 cells of the glass alone, which PET-MAD quenched and r²SCAN relaxed. They are from PBE0 with 1/ε∞ of exact exchange, in one snapshot of PET-MAD's zero-point and 300 K vibrations. The channel's edges are HSE06's at r²SCAN's lattice, with the valence edge raised as spin–orbit coupling raises r²SCAN's. The code is our DFT code, but for the channel's lattice and spin–orbit shift and the glass's ε∞, which are VASP's.", "check_against_measurements": {"summary": "This method failed its check, against internal photoemission from one group on 12 channels and photoemission from seven groups on silicon. Between channels, a change in the insulator's conduction edge over the channel's valence edge was 0.68 eV off (root mean square), where 0.5 was allowed and predicting no change gives 0.70. A change of insulator was 0.69 eV off for electrons, against 0.64, and 0.87 for holes, against 0.92. Without silica, both were about twice as far off as predicting no change. Against internal photoemission, the conduction edges of insulators other than silica lay 0.5 eV too low on silicon, on average, and 0.5 eV too high on germanium. Barriers for holes were 0.7 eV too high on average, and Al₂O₃'s and HfO₂'s on silicon 0.9 to 2.3 eV too high. Nine of the alloy channels weren't compared, SiGe among them. The channel's gap, which the barrier for electrons subtracts, is unchecked, as are the density, the permittivity and the bonds.", "properties": {}}, "caveats": ["The potential feels no long-range field, and it sets where the ions near the interface end up, and so the interface's dipole. Melting eight pairs again in r²SCAN moved their mean barriers by up to 0.7 eV, and the standard errors leave that out.", "A stack has a gap if r²SCAN gives it over 0.3 eV at its one k-point. The others are averaged in, and the mean is unsound if they are the majority.", "By our own rule, a cell is partly crystallised if its cations' strongest Bragg peak is over half a perfect crystal's. Glassy ones have 0.15 to 0.4 of it, and some lie between.", "The hybrid's gaps of these glasses can miss those of real films by about 2 eV either way. Silica's is 9.9 eV against a measured 8.9 (Afanas'ev and Stesmans, 2000)."], "this_stack": {"electron_barrier_ev": 0.677, "hole_barrier_ev": 3.265, "r2scan_gap_at_one_k_point_ev": 1.103}, "mean_of_all_stacks": {"electron_barrier_ev": 0.741, "hole_barrier_ev": 3.202, "percent_with_a_gap": 100.0}, "partly_crystallised": false, "strongest_bragg_peak_of_the_cations": 0.17, "mean_atom_of_the_channel_faces": {"bonds_to_insulator_anions": 2.5, "bonds_to_insulator_cations": 0.5, "bonds_along_the_face": 0.0, "share_with_under_four_bonds": 0.062}, "largest_force_left_ev_angstrom": 0.086, "quench_ps": 14.4, "structure_from_learned_potential": {"lattice_angstrom": [[12.012, 0.0, 0.0], [0.0, 12.012, 0.0], [0.0, 0.0, 33.783]], "sites_fractional": [["In", 0.99, 0.0003, 0.444], ["In", 0.2761, 0.2778, 0.4343], ["In", 0.9654, 0.4703, 0.4353], ["In", 0.3013, 0.792, 0.4463], ["In", 0.5324, 0.0137, 0.431], ["In", 0.7425, 0.248, 0.4471], ["In", 0.5145, 0.5024, 0.457], ["In", 0.7351, 0.7833, 0.4605], ["P", 0.1256, 0.3831, 0.3966], ["As", 0.3794, 0.1279, 0.3947], ["P", 0.1303, 0.8733, 0.4059], ["As", 0.387, 0.6258, 0.4048], ["P", 0.6289, 0.382, 0.4039], ["As", 0.8767, 0.1349, 0.3986], ["P", 0.645, 0.8685, 0.3956], ["As", 0.8669, 0.6441, 0.4074], ["In", 0.007, 0.2511, 0.3539], ["In", 0.2411, 0.9968, 0.3563], ["In", 0.0078, 0.7485, 0.3588], ["In", 0.2545, 0.5146, 0.3562], ["In", 0.5141, 0.2604, 0.3557], ["In", 0.7538, 0.0061, 0.3543], ["In", 0.5072, 0.7491, 0.3566], ["In", 0.7488, 0.5067, 0.3586], ["P", 0.125, 0.125, 0.3111], ["As", 0.375, 0.375, 0.3111], ["P", 0.125, 0.625, 0.3111], ["As", 0.375, 0.875, 0.3111], ["P", 0.625, 0.125, 0.3111], ["As", 0.875, 0.375, 0.3111], ["P", 0.625, 0.625, 0.3111], ["As", 0.875, 0.875, 0.3111], ["In", 0.004, 0.0, 0.2667], ["In", 0.246, 0.25, 0.2667], ["In", 0.004, 0.5, 0.2667], ["In", 0.246, 0.75, 0.2667], ["In", 0.504, 0.0, 0.2667], ["In", 0.746, 0.25, 0.2667], ["In", 0.504, 0.5, 0.2667], ["In", 0.746, 0.75, 0.2667], ["P", 0.125, 0.375, 0.2222], ["As", 0.375, 0.125, 0.2222], ["P", 0.125, 0.875, 0.2222], ["As", 0.375, 0.625, 0.2222], ["P", 0.625, 0.375, 0.2222], ["As", 0.875, 0.125, 0.2222], ["P", 0.625, 0.875, 0.2222], ["As", 0.875, 0.625, 0.2222], ["In", 0.004, 0.25, 0.1778], ["In", 0.246, 0.0, 0.1778], ["In", 0.004, 0.75, 0.1778], ["In", 0.246, 0.5, 0.1778], ["In", 0.504, 0.25, 0.1778], ["In", 0.746, 0.0, 0.1778], ["In", 0.504, 0.75, 0.1778], ["In", 0.746, 0.5, 0.1778], ["P", 0.125, 0.125, 0.1333], ["As", 0.375, 0.375, 0.1333], ["P", 0.125, 0.625, 0.1333], ["As", 0.375, 0.875, 0.1333], ["P", 0.625, 0.125, 0.1333], ["As", 0.875, 0.375, 0.1333], ["P", 0.625, 0.625, 0.1333], ["As", 0.875, 0.875, 0.1333], ["In", 0.9993, 0.0046, 0.0898], ["In", 0.2425, 0.2537, 0.0879], ["In", 0.0044, 0.5061, 0.0882], ["In", 0.2479, 0.7462, 0.0889], ["In", 0.5076, 0.0014, 0.0867], ["In", 0.7365, 0.2545, 0.0891], ["In", 0.5019, 0.5055, 0.0881], ["In", 0.7438, 0.7497, 0.0868], ["P", 0.1301, 0.3883, 0.044], ["As", 0.375, 0.1308, 0.0435], ["P", 0.1341, 0.8877, 0.0495], ["As", 0.3663, 0.6184, 0.0416], ["P", 0.6293, 0.3869, 0.0433], ["As", 0.8608, 0.123, 0.0454], ["P", 0.6268, 0.8752, 0.0397], ["As", 0.8885, 0.6419, 0.0417], ["In", 0.9955, 0.2584, 0.0097], ["In", 0.2485, 0.0024, 0.9973], ["In", 0.0146, 0.7991, 0.9984], ["In", 0.239, 0.5078, 0.9868], ["In", 0.4744, 0.2899, 0.0035], ["In", 0.763, 0.9929, 0.9926], ["In", 0.473, 0.7674, 0.0], ["In", 0.7932, 0.4809, 0.003], ["O", 0.0851, 0.1577, 0.7562], ["Ga", 0.0447, 0.356, 0.5771], ["Ga", 0.844, 0.1425, 0.6851], ["Ga", 0.928, 0.9127, 0.7072], ["O", 0.6464, 0.7441, 0.7312], ["O", 0.423, 0.8264, 0.7333], ["O", 0.4847, 0.5357, 0.5967], ["Ga", 0.1749, 0.0561, 0.7274], ["O", 0.1434, 0.9092, 0.954], ["O", 0.355, 0.8709, 0.975], ["O", 0.5896, 0.4645, 0.5193], ["O", 0.1822, 0.3132, 0.9181], ["O", 0.2434, 0.1497, 0.5456], ["Ga", 0.9298, 0.5183, 0.7645], ["Ga", 0.195, 0.3875, 0.6496], ["O", 0.3526, 0.1227, 0.6082], ["O", 0.4398, 0.7167, 0.8208], ["O", 0.6345, 0.8934, 0.5044], ["O", 0.883, 0.3512, 0.9755], ["Ga", 0.8805, 0.3063, 0.5215], ["O", 0.8696, 0.3812, 0.474], ["Ga", 0.8955, 0.7727, 0.914], ["O", 0.8571, 0.5199, 0.8151], ["Ga", 0.813, 0.6542, 0.8398], ["O", 0.6851, 0.0394, 0.831], ["Ga", 0.0906, 0.15, 0.8587], ["O", 0.9544, 0.2458, 0.6657], ["O", 0.3328, 0.7783, 0.5079], ["O", 0.9304, 0.612, 0.607], ["Ga", 0.5393, 0.4125, 0.5682], ["Ga", 0.756, 0.6509, 0.7122], ["O", 0.9964, 0.7079, 0.9477], ["O", 0.0922, 0.7306, 0.618], ["O", 0.5848, 0.8984, 0.6733], ["O", 0.4502, 0.9659, 0.5486], ["O", 0.5515, 0.7244, 0.9447], ["Ga", 0.677, 0.212, 0.628], ["O", 0.778, 0.9306, 0.7006], ["O", 0.3633, 0.5381, 0.5043], ["O", 0.2464, 0.0987, 0.8575], ["O", 0.8882, 0.3915, 0.5697], ["Ga", 0.2959, 0.2524, 0.5863], ["Ga", 0.0487, 0.1384, 0.644], ["Ga", 0.2608, 0.0081, 0.8144], ["Ga", 0.5103, 0.5056, 0.7173], ["Ga", 0.6204, 0.4652, 0.8645], ["Ga", 0.2806, 0.027, 0.6415], ["Ga", 0.5209, 0.7395, 0.7652], ["O", 0.7, 0.341, 0.782], ["Ga", 0.0849, 0.8382, 0.7753], ["Ga", 0.4757, 0.8633, 0.5109], ["O", 0.7834, 0.713, 0.6628], ["O", 0.6264, 0.6357, 0.4681], ["Ga", 0.4396, 0.8377, 0.8533], ["O", 0.7807, 0.7836, 0.816], ["O", 0.1693, 0.6561, 0.7257], ["O", 0.1259, 0.2962, 0.8421], ["Ga", 0.0205, 0.9772, 0.9304], ["O", 0.0706, 0.4689, 0.7824], ["O", 0.1095, 0.0978, 0.4698], ["Ga", 0.3729, 0.6554, 0.5369], ["O", 0.967, 0.044, 0.6835], ["O", 0.1559, 0.8971, 0.7305], ["O", 0.8453, 0.1431, 0.7435], ["O", 0.6904, 0.6031, 0.8698], ["O", 0.9267, 0.2989, 0.8007], ["Ga", 0.2611, 0.8136, 0.9336], ["O", 0.2769, 0.7924, 0.6617], ["Ga", 0.5532, 0.3302, 0.7886], ["Ga", 0.4355, 0.3738, 0.9205], ["O", 0.6395, 0.328, 0.5971], ["O", 0.7511, 0.7579, 0.9275], ["O", 0.2517, 0.298, 0.7833], ["O", 0.3084, 0.6754, 0.5859], ["O", 0.5348, 0.4914, 0.9091], ["Ga", 0.627, 0.8496, 0.9227], ["O", 0.6933, 0.5788, 0.5785], ["O", 0.9583, 0.9269, 0.762], ["Ga", 0.6512, 0.6109, 0.9248], ["O", 0.0577, 0.1149, 0.9107], ["Ga", 0.1536, 0.7773, 0.6938], ["Ga", 0.4208, 0.5635, 0.811], ["Ga", 0.3545, 0.0531, 0.8968], ["O", 0.0523, 0.4583, 0.6531], ["O", 0.3718, 0.4027, 0.97], ["O", 0.1083, 0.532, 0.8738], ["O", 0.3902, 0.2051, 0.7015], ["O", 0.212, 0.3172, 0.4913], ["Ga", 0.1159, 0.6324, 0.9209], ["Ga", 0.4936, 0.0792, 0.6879], ["Ga", 0.4494, 0.2883, 0.659], ["O", 0.9294, 0.3659, 0.8916], ["O", 0.77, 0.7219, 0.5205], ["O", 0.1785, 0.0962, 0.6737], ["Ga", 0.9322, 0.3934, 0.6751], ["O", 0.6567, 0.8111, 0.5973], ["O", 0.8092, 0.4535, 0.649], ["O", 0.5824, 0.8784, 0.7823], ["Ga", 0.1364, 0.1902, 0.5091], ["O", 0.2821, 0.5061, 0.8211], ["O", 0.234, 0.3948, 0.7054], ["Ga", 0.2497, 0.5522, 0.702], ["Ga", 0.6467, 0.9025, 0.7267], ["O", 0.298, 0.0989, 0.9434], ["O", 0.5025, 0.0927, 0.8862], ["O", 0.007, 0.0775, 0.5977], ["O", 0.7404, 0.4964, 0.9448], ["O", 0.7285, 0.3594, 0.8701], ["Ga", 0.3794, 0.5931, 0.6314], ["O", 0.1137, 0.141, 0.9897], ["O", 0.7858, 0.9855, 0.5522], ["O", 0.7277, 0.2564, 0.6823], ["Ga", 0.2301, 0.7888, 0.6082], ["Ga", 0.5484, 0.0971, 0.8333], ["Ga", 0.5737, 0.6773, 0.5964], ["Ga", 0.7197, 0.8442, 0.5491], ["Ga", 0.279, 0.3456, 0.8369], ["O", 0.397, 0.5716, 0.6888], ["O", 0.2307, 0.5478, 0.6443], ["Ga", 0.0722, 0.4087, 0.9061], ["O", 0.4006, 0.3329, 0.5547], ["O", 0.937, 0.69, 0.8699], ["O", 0.6431, 0.9908, 0.9454], ["O", 0.9893, 0.0833, 0.8284], ["Ga", 0.8001, 0.3428, 0.9258], ["O", 0.3815, 0.3252, 0.8738], ["O", 0.4767, 0.596, 0.7616], ["O", 0.5404, 0.166, 0.6471], ["O", 0.4295, 0.9053, 0.4602], ["O", 0.8857, 0.6392, 0.7387], ["Ga", 0.8207, 0.2872, 0.7591], ["Ga", 0.6894, 0.4056, 0.6779], ["O", 0.8583, 0.8777, 0.6215], ["O", 0.8443, 0.9369, 0.4718], ["Ga", 0.9573, 0.0807, 0.7767], ["O", 0.1502, 0.9041, 0.8193], ["O", 0.487, 0.2026, 0.804], ["Ga", 0.8711, 0.0166, 0.5972], ["O", 0.2425, 0.6654, 0.9535], ["O", 0.6678, 0.5208, 0.7138], ["Ga", 0.3314, 0.3067, 0.7373], ["Ga", 0.4375, 0.9619, 0.7617], ["Ga", 0.3261, 0.0289, 0.5624], ["Ga", 0.6538, 0.6098, 0.5219], ["O", 0.0012, 0.7961, 0.6836], ["O", 0.3515, 0.8942, 0.8934], ["O", 0.7453, 0.1995, 0.933], ["O", 0.4147, 0.9659, 0.8192], ["O", 0.2984, 0.0449, 0.7621], ["Ga", 0.4373, 0.826, 0.6758], ["O", 0.4792, 0.717, 0.6389], ["O", 0.0938, 0.5003, 0.9505], ["O", 0.5528, 0.0367, 0.735], ["Ga", 0.1336, 0.5639, 0.8208], ["O", 0.4606, 0.3833, 0.7486], ["O", 0.5162, 0.2525, 0.9449], ["O", 0.2403, 0.9381, 0.5981], ["Ga", 0.9297, 0.7448, 0.6364], ["O", 0.9117, 0.926, 0.9673], ["O", 0.4146, 0.3563, 0.4613], ["O", 0.3846, 0.9775, 0.6757], ["O", 0.3358, 0.3448, 0.63], ["O", 0.1396, 0.2729, 0.6133], ["Ga", 0.0619, 0.7983, 0.856], ["O", 0.6451, 0.103, 0.4641], ["O", 0.7973, 0.189, 0.5051], ["O", 0.0784, 0.7087, 0.8075], ["Ga", 0.8604, 0.3819, 0.8417], ["Ga", 0.3412, 0.3886, 0.5083], ["O", 0.525, 0.4536, 0.8231], ["O", 0.5384, 0.4042, 0.672], ["Ga", 0.7476, 0.0352, 0.4992], ["Ga", 0.0864, 0.5754, 0.6121], ["O", 0.8949, 0.3982, 0.7288], ["O", 0.5853, 0.8531, 0.8701], ["O", 0.971, 0.8926, 0.8885], ["Ga", 0.17, 0.1844, 0.9422], ["O", 0.1281, 0.4792, 0.5734], ["O", 0.0224, 0.2589, 0.5358], ["Ga", 0.8184, 0.5111, 0.5972], ["Ga", 0.0879, 0.3055, 0.7869], ["O", 0.5248, 0.7061, 0.5424], ["Ga", 0.6093, 0.1409, 0.9248], ["Ga", 0.6825, 0.8894, 0.8262], ["O", 0.779, 0.0998, 0.6325], ["Ga", 0.7171, 0.8501, 0.6478], ["O", 0.1716, 0.7517, 0.8896]]}, "structure_after_r2scan": {"lattice_angstrom": [[12.012, 0.0, 0.0], [0.0, 12.012, 0.0], [0.0, 0.0, 33.783]], "sites_fractional": [["In", 0.9824, 0.9906, 0.4441], ["In", 0.2689, 0.2707, 0.4337], ["In", 0.9617, 0.4638, 0.4364], ["In", 0.2933, 0.7849, 0.4457], ["In", 0.5258, 0.0075, 0.4302], ["In", 0.737, 0.24, 0.4472], ["In", 0.5079, 0.4925, 0.456], ["In", 0.7266, 0.7731, 0.4604], ["P", 0.1215, 0.3802, 0.3966], ["As", 0.376, 0.1245, 0.3943], ["P", 0.1249, 0.8684, 0.4054], ["As", 0.3831, 0.6209, 0.4049], ["P", 0.6272, 0.3771, 0.4039], ["As", 0.874, 0.1306, 0.3993], ["P", 0.6418, 0.8633, 0.3959], ["As", 0.8642, 0.6383, 0.4082], ["In", 0.0033, 0.2473, 0.354], ["In", 0.2374, 0.993, 0.3563], ["In", 0.0034, 0.744, 0.3586], ["In", 0.2517, 0.5114, 0.3561], ["In", 0.5115, 0.2577, 0.3557], ["In", 0.7507, 0.0028, 0.3547], ["In", 0.5032, 0.7456, 0.3567], ["In", 0.7467, 0.5037, 0.3586], ["P", 0.125, 0.125, 0.3111], ["As", 0.375, 0.375, 0.3111], ["P", 0.125, 0.625, 0.3111], ["As", 0.375, 0.875, 0.3111], ["P", 0.625, 0.125, 0.3111], ["As", 0.875, 0.375, 0.3111], ["P", 0.625, 0.625, 0.3111], ["As", 0.875, 0.875, 0.3111], ["In", 0.004, 0.0, 0.2667], ["In", 0.246, 0.25, 0.2667], ["In", 0.004, 0.5, 0.2667], ["In", 0.246, 0.75, 0.2667], ["In", 0.504, 0.0, 0.2667], ["In", 0.746, 0.25, 0.2667], ["In", 0.504, 0.5, 0.2667], ["In", 0.746, 0.75, 0.2667], ["P", 0.125, 0.375, 0.2222], ["As", 0.375, 0.125, 0.2222], ["P", 0.125, 0.875, 0.2222], ["As", 0.375, 0.625, 0.2222], ["P", 0.625, 0.375, 0.2222], ["As", 0.875, 0.125, 0.2222], ["P", 0.625, 0.875, 0.2222], ["As", 0.875, 0.625, 0.2222], ["In", 0.004, 0.25, 0.1778], ["In", 0.246, 0.0, 0.1778], ["In", 0.004, 0.75, 0.1778], ["In", 0.246, 0.5, 0.1778], ["In", 0.504, 0.25, 0.1778], ["In", 0.746, 0.0, 0.1778], ["In", 0.504, 0.75, 0.1778], ["In", 0.746, 0.5, 0.1778], ["P", 0.125, 0.125, 0.1333], ["As", 0.375, 0.375, 0.1333], ["P", 0.125, 0.625, 0.1333], ["As", 0.375, 0.875, 0.1333], ["P", 0.625, 0.125, 0.1333], ["As", 0.875, 0.375, 0.1333], ["P", 0.625, 0.625, 0.1333], ["As", 0.875, 0.875, 0.1333], ["In", 0.0003, 0.0032, 0.0897], ["In", 0.2438, 0.2517, 0.0879], ["In", 0.0038, 0.5058, 0.0882], ["In", 0.2499, 0.7436, 0.0891], ["In", 0.5074, 0.0012, 0.0868], ["In", 0.7384, 0.2524, 0.0889], ["In", 0.5033, 0.5038, 0.0885], ["In", 0.7444, 0.7483, 0.0871], ["P", 0.1293, 0.3858, 0.044], ["As", 0.3751, 0.128, 0.0427], ["P", 0.1342, 0.884, 0.0494], ["As", 0.3661, 0.6135, 0.0415], ["P", 0.6289, 0.3843, 0.0429], ["As", 0.8595, 0.1179, 0.0447], ["P", 0.6248, 0.872, 0.0395], ["As", 0.8864, 0.6392, 0.0408], ["In", 0.9946, 0.2549, 0.0103], ["In", 0.2477, 0.9977, 0.9973], ["In", 0.0132, 0.7928, 0.9989], ["In", 0.2373, 0.502, 0.9874], ["In", 0.4743, 0.2871, 0.0031], ["In", 0.7608, 0.9857, 0.9928], ["In", 0.4716, 0.7631, 0.0002], ["In", 0.7903, 0.4778, 0.0025], ["O", 0.0767, 0.146, 0.7562], ["Ga", 0.035, 0.344, 0.5777], ["Ga", 0.8331, 0.1291, 0.6861], ["Ga", 0.9171, 0.9003, 0.7081], ["O", 0.636, 0.7318, 0.7313], ["O", 0.4148, 0.8147, 0.7336], ["O", 0.4757, 0.5221, 0.5981], ["Ga", 0.1659, 0.0436, 0.7279], ["O", 0.1416, 0.9037, 0.9537], ["O", 0.3537, 0.8658, 0.9745], ["O", 0.5804, 0.4536, 0.5196], ["O", 0.1779, 0.3075, 0.9181], ["O", 0.2334, 0.1411, 0.5462], ["Ga", 0.9226, 0.5074, 0.7649], ["Ga", 0.1851, 0.3751, 0.6502], ["O", 0.3416, 0.1119, 0.6089], ["O", 0.434, 0.7055, 0.8217], ["O", 0.623, 0.8846, 0.5043], ["O", 0.8788, 0.3463, 0.9757], ["Ga", 0.873, 0.2972, 0.5213], ["O", 0.863, 0.3704, 0.4735], ["Ga", 0.8927, 0.7682, 0.9147], ["O", 0.853, 0.5115, 0.8157], ["Ga", 0.8085, 0.646, 0.8406], ["O", 0.6829, 0.0287, 0.829], ["Ga", 0.0846, 0.1408, 0.8595], ["O", 0.9436, 0.2327, 0.6667], ["O", 0.3273, 0.7693, 0.5075], ["O", 0.9197, 0.5989, 0.6085], ["Ga", 0.53, 0.4004, 0.5683], ["Ga", 0.7463, 0.6395, 0.713], ["O", 0.9938, 0.7017, 0.9478], ["O", 0.0818, 0.7189, 0.6178], ["O", 0.5748, 0.8854, 0.6737], ["O", 0.4394, 0.9605, 0.5474], ["O", 0.5475, 0.7178, 0.9442], ["Ga", 0.6662, 0.2, 0.6288], ["O", 0.7676, 0.9206, 0.7015], ["O", 0.3519, 0.529, 0.5043], ["O", 0.2407, 0.0894, 0.8574], ["O", 0.879, 0.3806, 0.5701], ["Ga", 0.2868, 0.2425, 0.5866], ["Ga", 0.0369, 0.125, 0.6448], ["Ga", 0.2534, 0.9974, 0.8149], ["Ga", 0.4994, 0.4939, 0.7179], ["Ga", 0.6158, 0.4567, 0.8645], ["Ga", 0.27, 0.0148, 0.6417], ["Ga", 0.5122, 0.7277, 0.7661], ["O", 0.6903, 0.3323, 0.7797], ["Ga", 0.0775, 0.8267, 0.7757], ["Ga", 0.4646, 0.8591, 0.5094], ["O", 0.7729, 0.7019, 0.6634], ["O", 0.6177, 0.6263, 0.4684], ["Ga", 0.4338, 0.8277, 0.8539], ["O", 0.774, 0.7724, 0.8149], ["O", 0.1568, 0.6436, 0.7251], ["O", 0.1184, 0.2866, 0.8425], ["Ga", 0.0181, 0.9702, 0.9308], ["O", 0.0637, 0.4581, 0.7826], ["O", 0.1032, 0.0865, 0.4702], ["Ga", 0.3651, 0.6459, 0.5367], ["O", 0.9551, 0.0303, 0.6834], ["O", 0.1475, 0.8846, 0.7306], ["O", 0.8379, 0.132, 0.7444], ["O", 0.6846, 0.5951, 0.8694], ["O", 0.9194, 0.2901, 0.8012], ["Ga", 0.2578, 0.8072, 0.9341], ["O", 0.2661, 0.7814, 0.6618], ["Ga", 0.5448, 0.3211, 0.7887], ["Ga", 0.4311, 0.3652, 0.9202], ["O", 0.6292, 0.3139, 0.5969], ["O", 0.7473, 0.752, 0.9265], ["O", 0.2432, 0.2863, 0.7839], ["O", 0.2991, 0.6645, 0.5858], ["O", 0.5281, 0.4844, 0.9082], ["Ga", 0.6232, 0.8431, 0.9228], ["O", 0.6845, 0.5664, 0.5794], ["O", 0.951, 0.9156, 0.7624], ["Ga", 0.6454, 0.6039, 0.9245], ["O", 0.0546, 0.1084, 0.9115], ["Ga", 0.1426, 0.7657, 0.6937], ["Ga", 0.4138, 0.5527, 0.812], ["Ga", 0.3511, 0.046, 0.8965], ["O", 0.042, 0.4454, 0.6535], ["O", 0.3695, 0.3969, 0.9695], ["O", 0.1021, 0.5244, 0.8741], ["O", 0.3783, 0.1935, 0.7014], ["O", 0.2047, 0.308, 0.4911], ["Ga", 0.113, 0.6259, 0.9216], ["Ga", 0.4811, 0.0685, 0.6885], ["Ga", 0.4394, 0.2768, 0.6593], ["O", 0.9249, 0.3588, 0.8923], ["O", 0.7585, 0.7127, 0.5212], ["O", 0.1669, 0.0817, 0.674], ["Ga", 0.9225, 0.3805, 0.6757], ["O", 0.6449, 0.7997, 0.5978], ["O", 0.7983, 0.4386, 0.6497], ["O", 0.575, 0.867, 0.7825], ["Ga", 0.1291, 0.1815, 0.5087], ["O", 0.2748, 0.4945, 0.8212], ["O", 0.2234, 0.3821, 0.7058], ["Ga", 0.239, 0.5393, 0.7024], ["Ga", 0.6363, 0.8904, 0.727], ["O", 0.2965, 0.0941, 0.9428], ["O", 0.4999, 0.0845, 0.8859], ["O", 0.9949, 0.0668, 0.5981], ["O", 0.734, 0.489, 0.9444], ["O", 0.7235, 0.3507, 0.8698], ["Ga", 0.3689, 0.581, 0.6316], ["O", 0.1129, 0.1366, 0.9901], ["O", 0.775, 0.9743, 0.5524], ["O", 0.7173, 0.2427, 0.6829], ["Ga", 0.2201, 0.7769, 0.6082], ["Ga", 0.5492, 0.0904, 0.8339], ["Ga", 0.5647, 0.6636, 0.5973], ["Ga", 0.7057, 0.8345, 0.5493], ["Ga", 0.271, 0.3348, 0.8378], ["O", 0.386, 0.5581, 0.689], ["O", 0.2203, 0.5357, 0.6447], ["Ga", 0.0666, 0.4027, 0.9073], ["O", 0.3913, 0.3225, 0.5548], ["O", 0.9316, 0.6847, 0.8701], ["O", 0.6401, 0.9839, 0.9452], ["O", 0.9827, 0.0759, 0.829], ["Ga", 0.7957, 0.3359, 0.9266], ["O", 0.3765, 0.3143, 0.8735], ["O", 0.4653, 0.5851, 0.7619], ["O", 0.5293, 0.1538, 0.6476], ["O", 0.4197, 0.8998, 0.4587], ["O", 0.8776, 0.6269, 0.7384], ["Ga", 0.8135, 0.276, 0.7601], ["Ga", 0.6801, 0.3925, 0.68], ["O", 0.8478, 0.866, 0.6218], ["O", 0.8359, 0.9279, 0.4719], ["Ga", 0.9496, 0.0691, 0.7776], ["O", 0.1411, 0.8953, 0.8193], ["O", 0.4833, 0.1914, 0.8041], ["Ga", 0.8594, 0.0047, 0.5973], ["O", 0.2387, 0.6602, 0.9541], ["O", 0.6569, 0.5107, 0.714], ["Ga", 0.3211, 0.2944, 0.7379], ["Ga", 0.4284, 0.9501, 0.7623], ["Ga", 0.3152, 0.0199, 0.5628], ["Ga", 0.6434, 0.5994, 0.5223], ["O", 0.9905, 0.7849, 0.6837], ["O", 0.3468, 0.8872, 0.8934], ["O", 0.7419, 0.1924, 0.9323], ["O", 0.4046, 0.9514, 0.8188], ["O", 0.2893, 0.0332, 0.7621], ["Ga", 0.4273, 0.8142, 0.6762], ["O", 0.4681, 0.7049, 0.6394], ["O", 0.0909, 0.4939, 0.9511], ["O", 0.542, 0.0249, 0.735], ["Ga", 0.1268, 0.5533, 0.8212], ["O", 0.4494, 0.372, 0.7492], ["O", 0.5139, 0.2455, 0.9444], ["O", 0.2305, 0.9263, 0.5981], ["Ga", 0.9184, 0.733, 0.6367], ["O", 0.9084, 0.9175, 0.9667], ["O", 0.4071, 0.348, 0.461], ["O", 0.3742, 0.9654, 0.6758], ["O", 0.3263, 0.3341, 0.6305], ["O", 0.1298, 0.2612, 0.6139], ["Ga", 0.0579, 0.7897, 0.8566], ["O", 0.6395, 0.0949, 0.4636], ["O", 0.7899, 0.1794, 0.5059], ["O", 0.0738, 0.698, 0.8076], ["Ga", 0.8565, 0.374, 0.8427], ["Ga", 0.3339, 0.3793, 0.508], ["O", 0.5208, 0.445, 0.8229], ["O", 0.5294, 0.3904, 0.6734], ["Ga", 0.7403, 0.0269, 0.4991], ["Ga", 0.0759, 0.5633, 0.6128], ["O", 0.8867, 0.3869, 0.7293], ["O", 0.5799, 0.8462, 0.87], ["O", 0.969, 0.8864, 0.8885], ["Ga", 0.1682, 0.1788, 0.9426], ["O", 0.1169, 0.4683, 0.5738], ["O", 0.0151, 0.2506, 0.5354], ["Ga", 0.808, 0.4976, 0.5981], ["Ga", 0.0802, 0.2948, 0.7877], ["O", 0.5167, 0.6919, 0.5436], ["Ga", 0.606, 0.1329, 0.9254], ["Ga", 0.6768, 0.8784, 0.826], ["O", 0.7678, 0.0873, 0.6329], ["Ga", 0.7062, 0.8381, 0.6478], ["O", 0.1694, 0.7437, 0.8894]]}, "definitions": "The barrier for holes is the channel's valence edge less the insulator's, and that for electrons is the insulator's conduction edge less the channel's. By our own rule, the glass's valence edge passes over one filled level for every 20 anions, which in oxides usually puts it 0.2 to 0.7 eV under the highest, and with nitrogen can put it further. Its conduction edge passes over up to as many empty levels that are spread over fewer than ten atoms.", "run_times": ["r²SCAN and HSE06 on the channel's crystal in our DFT code (8 atoms): 118 s on 16 vCPUs (AMD EPYC).", "melt, quench and vibrations of the glass with PET-MAD, 6 runs (125 atoms): 2,142 to 2,286 s each on 4 vCPUs (AMD EPYC).", "r²SCAN relaxation of the glass in our DFT code, 6 runs (125 atoms): 135 to 645 s each on 16 vCPUs (AMD EPYC, Intel Xeon).", "levels of the glass in our DFT code, once with HSE06 and twice with dielectric-dependent PBE0, 6 runs (125 atoms): 434 to 827 s each on 16 vCPUs (AMD EPYC).", "melt and quench of the insulator on the channel with PET-MAD, 10 runs (275 atoms): 1,124 to 2,717 s each on 16 vCPUs (AMD EPYC, Intel Xeon).", "r²SCAN relaxation of the stack in our DFT code, 10 runs (275 atoms): 237 to 528 s each on 16 vCPUs (AMD EPYC, Intel Xeon)."]}